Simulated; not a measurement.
{"series": "ZrO2 with n Ge on cation sites, in a cell of 32 formula units, stress-free", "what_changes": "the number n", "about": "These values are gathered from the members' own records, and the series may have further members that aren't given here. A pair of members is compared in the methods that have both. The methods disagree on it if two put it in opposite orders, each by more than any stated margin, and it's otherwise too close to tell if one is within that margin. Signs are counted likewise. A percentage is null where the mean size is within the margin. Agreement between methods doesn't show that they're right.", "quantities": [{"quantity": "the monoclinic (P2₁/c) phase's energy over the polar phase's, in meV per formula unit", "methods_and_checks": ["DFT, from structures that the learned potential PET-MAD proposed. Each semilocal functional has its own relaxations, and any other method is a single point on those of r²SCAN+rVV10. The nearest checks against measurements follow, for r²SCAN+rVV10. The tetragonal phase's energy over the monoclinic's at 0 K, against the heats of that change in hot HfO2 and ZrO2: 28% too high on 2 values (mark 30%); the change is 98% off. This missed our marks. Whether the dopants with which one lab found a high remanent polarisation (Y, La, Sr, Ba, Nd, Sm and Er) favour polar over monoclinic HfO2, at 6.25%, more than those with a low one (Al, Ga, In, Mg, Co and Ni): 42 of 42 pairs go the right way. This met our marks. The order within either group wasn't tested. Which way HfO2's phases move with more Y, Sr, Ba, Mg or Ce, against experiment: 5 of 6 go the right way. This met our marks. The wrong one is Mg's."], "members": [{"member": "n = 0 (Zr32O64)", "r²SCAN+rVV10": -34.2, "r²SCAN": -50.4, "PBEsol": -52.7, "LDA": -39.5, "HSE06": -62.7, "RPA@r²SCAN": -39.3}, {"member": "n = 1 (Zr31GeO64)", "r²SCAN+rVV10": -30.9, "r²SCAN": -46.6, "PBEsol": -49.3, "LDA": -37.1, "HSE06": -59.2}, {"member": "n = 2 (Zr30Ge2O64)", "r²SCAN+rVV10": -28.2, "r²SCAN": -42.4, "PBEsol": -45.9, "LDA": -34.7, "HSE06": -55.8}, {"member": "n = 3 (Zr29Ge3O64)", "note": "Its own record lists a doubt. The cell that is listed as the polar phase is strongly distorted, and lies 26% of the way to the tetragonal phase.", "r²SCAN": -37.5, "PBEsol": -39.8, "LDA": -28.0, "HSE06": -50.3}, {"member": "n = 4 (Zr28Ge4O64)", "note": "No value, as the polar phase relaxed to a structure nearer to the tetragonal phase."}, {"member": "n = 6 (Zr26Ge6O64)", "note": "No value, as the polar phase relaxed to a structure nearer to the tetragonal phase."}, {"member": "n = 8 (Zr24Ge8O64)", "note": "No value, as the polar phase relaxed to a structure nearer to the tetragonal phase."}, {"member": "n = 12 (Zr20Ge12O64)", "note": "No value, as the polar phase relaxed to a structure nearer to the Pbcn phase."}]}, {"quantity": "the tetragonal (P4₂/nmc) phase's energy over the polar phase's, in meV per formula unit", "methods_and_checks": ["DFT, from structures that the learned potential PET-MAD proposed. Each semilocal functional has its own relaxations, and any other method is a single point on those of r²SCAN+rVV10. The nearest checks against measurements follow, for r²SCAN+rVV10. The tetragonal phase's energy over the monoclinic's at 0 K, against the heats of that change in hot HfO2 and ZrO2: 28% too high on 2 values (mark 30%); the change is 98% off. This missed our marks. Whether the dopants with which one lab found a high remanent polarisation (Y, La, Sr, Ba, Nd, Sm and Er) favour polar over monoclinic HfO2, at 6.25%, more than those with a low one (Al, Ga, In, Mg, Co and Ni): 42 of 42 pairs go the right way. This met our marks. The order within either group wasn't tested. Which way HfO2's phases move with more Y, Sr, Ba, Mg or Ce, against experiment: 5 of 6 go the right way. This met our marks. The wrong one is Mg's."], "members": [{"member": "n = 0 (Zr32O64)", "r²SCAN+rVV10": 26.8, "r²SCAN": 30.4, "PBEsol": 26.0, "LDA": 10.1, "HSE06": 31.7, "RPA@r²SCAN": 24.3}, {"member": "n = 1 (Zr31GeO64)", "r²SCAN+rVV10": -2.2, "r²SCAN": 2.3, "PBEsol": 0.2, "LDA": -17.9, "HSE06": 3.6}, {"member": "n = 2 (Zr30Ge2O64)", "r²SCAN+rVV10": -19.9, "r²SCAN": -14.9, "PBEsol": -15.5, "LDA": -33.2, "HSE06": -13.5}, {"member": "n = 3 (Zr29Ge3O64)", "note": "Its own record lists a doubt. The cell that is listed as the polar phase is strongly distorted, and lies 26% of the way to the tetragonal phase.", "r²SCAN": -31.6, "PBEsol": -31.2, "LDA": -51.7, "HSE06": -29.7}, {"member": "n = 4 (Zr28Ge4O64)", "note": "No value, as the polar phase relaxed to a structure nearer to the tetragonal phase."}, {"member": "n = 6 (Zr26Ge6O64)", "note": "No value, as the polar phase relaxed to a structure nearer to the tetragonal phase."}, {"member": "n = 8 (Zr24Ge8O64)", "note": "No value, as the polar phase relaxed to a structure nearer to the tetragonal phase."}, {"member": "n = 12 (Zr20Ge12O64)", "note": "No value, as the polar phase relaxed to a structure nearer to the Pbcn phase."}]}, {"quantity": "the polar phase's gap, in eV", "methods_and_checks": ["DFT, from structures that the learned potential PET-MAD proposed. Each semilocal functional has its own relaxations, and any other method is a single point on those of r²SCAN+rVV10. The gap counts a defect's level. The nearest checks against measurements follow. The HSE06 gap, against a film of Hf0.5Zr0.5O2: 6% too high on 1 value (mark 10%). This met our marks."], "members": [{"member": "n = 0 (Zr32O64)", "r²SCAN+rVV10": 4.4, "r²SCAN": 4.4, "PBEsol": 3.87, "LDA": 3.9, "HSE06": 5.52, "G₀W₀@r²SCAN": 5.76}, {"member": "n = 1 (Zr31GeO64)", "r²SCAN+rVV10": 4.33, "r²SCAN": 4.35, "PBEsol": 3.71, "LDA": 3.73, "HSE06": 5.46}, {"member": "n = 2 (Zr30Ge2O64)", "r²SCAN+rVV10": 4.31, "r²SCAN": 4.34, "PBEsol": 3.66, "LDA": 3.67, "HSE06": 5.44}, {"member": "n = 3 (Zr29Ge3O64)", "note": "Its own record lists a doubt. The cell that is listed as the polar phase is strongly distorted, and lies 26% of the way to the tetragonal phase.", "r²SCAN+rVV10": 4.43, "r²SCAN": 4.47, "PBEsol": 3.79, "LDA": 3.8, "HSE06": 5.57}, {"member": "n = 4 (Zr28Ge4O64)", "note": "No value, as the polar phase relaxed to a structure nearer to the tetragonal phase."}, {"member": "n = 6 (Zr26Ge6O64)", "note": "No value, as the polar phase relaxed to a structure nearer to the tetragonal phase."}, {"member": "n = 8 (Zr24Ge8O64)", "note": "No value, as the polar phase relaxed to a structure nearer to the tetragonal phase."}, {"member": "n = 12 (Zr20Ge12O64)", "note": "No value, as the polar phase relaxed to a structure nearer to the Pbcn phase."}], "agreement": {"margin": 0.03, "all methods": {"on_each_member's_sign": {"agree": 4, "disagree": 0}, "on_each_pair's_order": {"agree": 4, "disagree": 1, "too_close_to_tell": 1}}, "r²SCAN against r²SCAN+rVV10": {"on_each_member's_sign": {"agree": 4, "disagree": 0}, "on_each_pair's_order": {"agree": 4, "disagree": 0, "too_close_to_tell": 2}, "mean_difference": 0.0225, "mean_absolute_difference_as_percent_of_the_mean_size": 0.5, "mean_absolute_difference_in_changes_between_members_as_percent_of_their_mean_size": 30.2}, "PBEsol against r²SCAN+rVV10": {"on_each_member's_sign": {"agree": 4, "disagree": 0}, "on_each_pair's_order": {"agree": 4, "disagree": 0, "too_close_to_tell": 2}, "mean_difference": -0.61, "mean_absolute_difference_as_percent_of_the_mean_size": 14.0, "mean_absolute_difference_in_changes_between_members_as_percent_of_their_mean_size": 88.4}, "LDA against r²SCAN+rVV10": {"on_each_member's_sign": {"agree": 4, "disagree": 0}, "on_each_pair's_order": {"agree": 4, "disagree": 0, "too_close_to_tell": 2}, "mean_difference": -0.593, "mean_absolute_difference_as_percent_of_the_mean_size": 13.6, "mean_absolute_difference_in_changes_between_members_as_percent_of_their_mean_size": 104.7}, "HSE06 against r²SCAN+rVV10": {"on_each_member's_sign": {"agree": 4, "disagree": 0}, "on_each_pair's_order": {"agree": 4, "disagree": 0, "too_close_to_tell": 2}, "mean_difference": 1.13, "mean_absolute_difference_as_percent_of_the_mean_size": 25.9, "mean_absolute_difference_in_changes_between_members_as_percent_of_their_mean_size": 14.0}}}, {"quantity": "the barrier to uniform reversal by the tetragonal structure, in meV per formula unit", "methods_and_checks": ["DFT, from structures that the learned potential PET-MAD proposed. Each semilocal functional has its own relaxations, and any other method is a single point on those of r²SCAN+rVV10. A barrier is its top over the starting state, so it leaves out the larger climb from any lower structure on the way. Barriers have no measured values. The nearest checks against measurements follow, for r²SCAN+rVV10. The steepest slope of a uniform reversal's energy against its polarisation, on the route where it's least, against the coercive fields along c of (111) HfO2 films with Ce, Y or Zr: 7.7 times as large on 5 values (mark 50%). This missed our marks. Films switch by nuclei and moving walls."], "members": [{"member": "n = 0 (Zr32O64)", "r²SCAN+rVV10": 42.2, "r²SCAN": 40.8, "PBEsol": 41.5, "LDA": 39.0, "HSE06": 41.1, "RPA@r²SCAN": 45.6}, {"member": "n = 1 (Zr31GeO64)", "r²SCAN+rVV10": 21.9, "r²SCAN": 19.9, "PBEsol": 23.8, "LDA": 23.4, "HSE06": 19.6}, {"member": "n = 2 (Zr30Ge2O64)", "note": "Its own record lists a doubt. In r²SCAN+rVV10 the band by the tetragonal structure passes through a structure 20 meV per formula unit below both polar states. The barrier that is given counts from the start, and the climb out of that structure is larger.", "r²SCAN+rVV10": 19.2, "r²SCAN": 17.3, "PBEsol": 20.8, "LDA": 22.0, "HSE06": 16.9}, {"member": "n = 3 (Zr29Ge3O64)", "note": "No value, as the reversed state relaxed to a structure nearer to the tetragonal phase."}, {"member": "n = 4 (Zr28Ge4O64)", "note": "No value, as the polar phase relaxed to a structure nearer to the tetragonal phase."}, {"member": "n = 6 (Zr26Ge6O64)", "note": "No value, as the polar phase relaxed to a structure nearer to the tetragonal phase."}, {"member": "n = 8 (Zr24Ge8O64)", "note": "No value, as the polar phase relaxed to a structure nearer to the tetragonal phase."}, {"member": "n = 12 (Zr20Ge12O64)", "note": "No value, as the polar phase relaxed to a structure nearer to the Pbcn phase."}], "agreement": {"margin": 2.0, "all methods": {"on_each_member's_sign": {"agree": 3, "disagree": 0}, "on_each_pair's_order": {"agree": 2, "disagree": 0, "too_close_to_tell": 1}}, "r²SCAN against r²SCAN+rVV10": {"on_each_member's_sign": {"agree": 3, "disagree": 0}, "on_each_pair's_order": {"agree": 3, "disagree": 0}, "mean_difference": -1.77, "mean_absolute_difference_as_percent_of_the_mean_size": 6.4, "mean_absolute_difference_in_changes_between_members_as_percent_of_their_mean_size": 2.6}, "PBEsol against r²SCAN+rVV10": {"on_each_member's_sign": {"agree": 3, "disagree": 0}, "on_each_pair's_order": {"agree": 3, "disagree": 0}, "mean_difference": 0.933, "mean_absolute_difference_as_percent_of_the_mean_size": 5.0, "mean_absolute_difference_in_changes_between_members_as_percent_of_their_mean_size": 11.3}, "LDA against r²SCAN+rVV10": {"on_each_member's_sign": {"agree": 3, "disagree": 0}, "on_each_pair's_order": {"agree": 2, "disagree": 0, "too_close_to_tell": 1}, "mean_difference": 0.367, "mean_absolute_difference_as_percent_of_the_mean_size": 9.0, "mean_absolute_difference_in_changes_between_members_as_percent_of_their_mean_size": 26.1}, "HSE06 against r²SCAN+rVV10": {"on_each_member's_sign": {"agree": 3, "disagree": 0}, "on_each_pair's_order": {"agree": 3, "disagree": 0}, "mean_difference": -1.9, "mean_absolute_difference_as_percent_of_the_mean_size": 6.8, "mean_absolute_difference_in_changes_between_members_as_percent_of_their_mean_size": 5.2}}}, {"quantity": "the barrier to uniform reversal across the cation planes, in meV per formula unit", "methods_and_checks": ["DFT, from structures that the learned potential PET-MAD proposed. Each semilocal functional has its own relaxations, and any other method is a single point on those of r²SCAN+rVV10. A barrier is its top over the starting state, so it leaves out the larger climb from any lower structure on the way. Barriers have no measured values. The nearest checks against measurements follow, for r²SCAN+rVV10. The steepest slope of a uniform reversal's energy against its polarisation, on the route where it's least, against the coercive fields along c of (111) HfO2 films with Ce, Y or Zr: 7.7 times as large on 5 values (mark 50%). This missed our marks. Films switch by nuclei and moving walls."], "members": [{"member": "n = 0 (Zr32O64)", "r²SCAN+rVV10": 129.1, "r²SCAN": 142.4, "PBEsol": 134.8, "LDA": 130.7, "HSE06": 163.8, "RPA@r²SCAN": 144.0}, {"member": "n = 1 (Zr31GeO64)", "r²SCAN+rVV10": 134.2, "r²SCAN": 149.5, "PBEsol": 137.7, "LDA": 131.6, "HSE06": 171.6}, {"member": "n = 2 (Zr30Ge2O64)", "r²SCAN+rVV10": 143.3, "r²SCAN": 160.8, "PBEsol": 143.2, "LDA": 134.9, "HSE06": 183.6}, {"member": "n = 3 (Zr29Ge3O64)", "note": "Its own record lists a doubt. The cell that is listed as the polar phase is strongly distorted, and lies 26% of the way to the tetragonal phase. In r²SCAN, the reversed state of the route across the cation planes relaxed to a structure nearer to the tetragonal phase.", "PBEsol": 158.2, "LDA": 149.1, "HSE06": 204.7}, {"member": "n = 4 (Zr28Ge4O64)", "note": "No value, as the polar phase relaxed to a structure nearer to the tetragonal phase."}, {"member": "n = 6 (Zr26Ge6O64)", "note": "No value, as the polar phase relaxed to a structure nearer to the tetragonal phase."}, {"member": "n = 8 (Zr24Ge8O64)", "note": "No value, as the polar phase relaxed to a structure nearer to the tetragonal phase."}, {"member": "n = 12 (Zr20Ge12O64)", "note": "No value, as the polar phase relaxed to a structure nearer to the Pbcn phase."}]}, {"quantity": "the barrier on the lowest free path found, in meV per formula unit", "methods_and_checks": ["DFT, from structures that the learned potential PET-MAD proposed. Each semilocal functional has its own relaxations, and any other method is a single point on those of r²SCAN+rVV10. A barrier is its top over the starting state, so it leaves out the larger climb from any lower structure on the way. On a free path the rows of atoms needn't reverse in step, so its barrier depends on the cell's size. The main method is r²SCAN+rVV10. The other methods have only the saddle that is highest in the main one. Barriers have no measured values. The nearest checks against measurements follow, for r²SCAN+rVV10. The steepest slope of a uniform reversal's energy against its polarisation, on the route where it's least, against the coercive fields along c of (111) HfO2 films with Ce, Y or Zr: 7.7 times as large on 5 values (mark 50%). This missed our marks. Films switch by nuclei and moving walls."], "members": [{"member": "n = 0 (Zr32O64)", "note": "Its rows are in step at its top.", "r²SCAN+rVV10": 42.2, "r²SCAN": 40.8, "PBEsol": 41.6, "LDA": 38.3, "HSE06": 40.9}, {"member": "n = 1 (Zr31GeO64)", "r²SCAN+rVV10": 17.6, "r²SCAN": 16.2, "PBEsol": 19.9, "LDA": 18.0, "HSE06": 15.7}, {"member": "n = 2 (Zr30Ge2O64)", "note": "Its own record lists a doubt. In PET-MAD the free path passes through a structure 14 meV per formula unit below both polar states. The barrier that is given counts from the start, and the climb out of that structure is larger.", "r²SCAN+rVV10": 4.8, "r²SCAN": 4.6, "PBEsol": 7.7, "LDA": 5.5, "HSE06": 4.7}, {"member": "n = 3 (Zr29Ge3O64)", "note": "Not every route had a reversed state to search towards. Its own record lists a doubt. The cell that is listed as the polar phase is strongly distorted, and lies 26% of the way to the tetragonal phase. In PET-MAD the free path passes through a structure 30 meV per formula unit below both polar states. The barrier that is given counts from the start, and the climb out of that structure is larger.", "r²SCAN": 0.5, "PBEsol": 2.5, "LDA": 1.6, "HSE06": 0.7}, {"member": "n = 4 (Zr28Ge4O64)", "note": "No value, as the polar phase relaxed to a structure nearer to the tetragonal phase."}, {"member": "n = 6 (Zr26Ge6O64)", "note": "No value, as the polar phase relaxed to a structure nearer to the tetragonal phase."}, {"member": "n = 8 (Zr24Ge8O64)", "note": "No value, as the polar phase relaxed to a structure nearer to the tetragonal phase."}, {"member": "n = 12 (Zr20Ge12O64)", "note": "No value, as the polar phase relaxed to a structure nearer to the Pbcn phase."}]}, {"quantity": "the polarisation that reverses by the tetragonal structure, in μC/cm²", "methods_and_checks": ["DFT, from structures that the learned potential PET-MAD proposed. Each semilocal functional has its own relaxations, and any other method is a single point on those of r²SCAN+rVV10. The nearest checks against measurements follow, for r²SCAN+rVV10. The polarisation by the tetragonal route, against spontaneous ones inferred from Y-doped HfO2 films: 12% off on 3 values (mark 20%). This met our marks. That polarisation, against √3 times the remanent one of (111) HfO2 films with Ce, Y or Zr: 2.1 times as large on 5 values (mark 20%); the changes are 46% off; 2 of 2 go the right way. This missed our marks. A remanent value counts only the part of a film that is polar and switches."], "members": [{"member": "n = 0 (Zr32O64)", "r²SCAN+rVV10": 53.7, "r²SCAN": 51.7, "PBEsol": 54.5, "LDA": 56.4}, {"member": "n = 1 (Zr31GeO64)", "r²SCAN+rVV10": 48.9, "r²SCAN": 46.7, "PBEsol": 50.0, "LDA": 52.4}, {"member": "n = 2 (Zr30Ge2O64)", "r²SCAN+rVV10": 43.6, "r²SCAN": 40.7, "PBEsol": 45.3, "LDA": 48.0}, {"member": "n = 3 (Zr29Ge3O64)", "note": "No value, as the reversed state relaxed to a structure nearer to the tetragonal phase."}, {"member": "n = 4 (Zr28Ge4O64)", "note": "No value, as the polar phase relaxed to a structure nearer to the tetragonal phase."}, {"member": "n = 6 (Zr26Ge6O64)", "note": "No value, as the polar phase relaxed to a structure nearer to the tetragonal phase."}, {"member": "n = 8 (Zr24Ge8O64)", "note": "No value, as the polar phase relaxed to a structure nearer to the tetragonal phase."}, {"member": "n = 12 (Zr20Ge12O64)", "note": "No value, as the polar phase relaxed to a structure nearer to the Pbcn phase."}], "agreement": {"margin": 0.3, "all methods": {"on_each_member's_sign": {"agree": 3, "disagree": 0}, "on_each_pair's_order": {"agree": 3, "disagree": 0}}, "r²SCAN against r²SCAN+rVV10": {"on_each_member's_sign": {"agree": 3, "disagree": 0}, "on_each_pair's_order": {"agree": 3, "disagree": 0}, "mean_difference": -2.37, "mean_absolute_difference_as_percent_of_the_mean_size": 4.9, "mean_absolute_difference_in_changes_between_members_as_percent_of_their_mean_size": 8.9}, "PBEsol against r²SCAN+rVV10": {"on_each_member's_sign": {"agree": 3, "disagree": 0}, "on_each_pair's_order": {"agree": 3, "disagree": 0}, "mean_difference": 1.2, "mean_absolute_difference_as_percent_of_the_mean_size": 2.5, "mean_absolute_difference_in_changes_between_members_as_percent_of_their_mean_size": 8.9}, "LDA against r²SCAN+rVV10": {"on_each_member's_sign": {"agree": 3, "disagree": 0}, "on_each_pair's_order": {"agree": 3, "disagree": 0}, "mean_difference": 3.53, "mean_absolute_difference_as_percent_of_the_mean_size": 7.3, "mean_absolute_difference_in_changes_between_members_as_percent_of_their_mean_size": 16.8}}}, {"quantity": "the polarisation that reverses across the cation planes, in μC/cm²", "methods_and_checks": ["DFT, from structures that the learned potential PET-MAD proposed. Each semilocal functional has its own relaxations, and any other method is a single point on those of r²SCAN+rVV10. The nearest checks against measurements follow, for r²SCAN+rVV10. The polarisation by the tetragonal route, against spontaneous ones inferred from Y-doped HfO2 films: 12% off on 3 values (mark 20%). This met our marks. That polarisation, against √3 times the remanent one of (111) HfO2 films with Ce, Y or Zr: 2.1 times as large on 5 values (mark 20%); the changes are 46% off; 2 of 2 go the right way. This missed our marks. A remanent value counts only the part of a film that is polar and switches."], "members": [{"member": "n = 0 (Zr32O64)", "r²SCAN+rVV10": 66.5, "r²SCAN": 67.8, "PBEsol": 66.2, "LDA": 66.1}, {"member": "n = 1 (Zr31GeO64)", "r²SCAN+rVV10": 71.2, "r²SCAN": 72.8, "PBEsol": 70.7, "LDA": 70.2}, {"member": "n = 2 (Zr30Ge2O64)", "r²SCAN+rVV10": 77.0, "r²SCAN": 79.0, "PBEsol": 75.8, "LDA": 75.2}, {"member": "n = 3 (Zr29Ge3O64)", "note": "Its own record lists a doubt. The cell that is listed as the polar phase is strongly distorted, and lies 26% of the way to the tetragonal phase. In r²SCAN, the reversed state of the route across the cation planes relaxed to a structure nearer to the tetragonal phase.", "PBEsol": 81.7, "LDA": 81.5}, {"member": "n = 4 (Zr28Ge4O64)", "note": "No value, as the polar phase relaxed to a structure nearer to the tetragonal phase."}, {"member": "n = 6 (Zr26Ge6O64)", "note": "No value, as the polar phase relaxed to a structure nearer to the tetragonal phase."}, {"member": "n = 8 (Zr24Ge8O64)", "note": "No value, as the polar phase relaxed to a structure nearer to the tetragonal phase."}, {"member": "n = 12 (Zr20Ge12O64)", "note": "No value, as the polar phase relaxed to a structure nearer to the Pbcn phase."}]}]}